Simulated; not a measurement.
{"formula": "Sc4BiSbSe2", "space_group": "P2/m", "property": "plasma frequency and Fermi velocity", "method": {"name": "r²SCAN", "program": "The DFT code and BoltzTraP2 26.3.1", "known_error": "In our tests on 28 metals, its plasma frequencies missed the measured ones by 13% in the median and were mostly too high, most of all in the magnets Fe and FeSn, at 1.7 and 2.6 times the measured."}, "notes": ["BoltzTraP2 interpolated the bands from 2194 irreducible k-points. The sums over the Fermi surface are at 300 K, without spin–orbit coupling. The plasma frequency is Drude's, unscreened. All electrons are taken to have one mean free path λ, which isn't calculated. Correlations that make electrons heavier are left out."], "structure": {"cell": {"a": 6.968, "b": 4.013, "c": 7.033, "beta": 109.26}, "sites": [["Sc", "2m", 0.249, 0, 0.7342], ["Sc", "2n", 0.2621, 0.5, 0.2704], ["Bi", "1a", 0, 0, 0], ["Sb", "1e", 0.5, 0.5, 0], ["Se", "1f", 0, 0.5, 0.5], ["Se", "1g", 0.5, 0, 0.5]], "relaxed_in": "r²SCAN", "starting_structure": "a calculated one from the Alexandria database"}, "values": {"plasma_frequency_eV": 3.63, "rms_fermi_velocity_1e5_m_per_s": 4.8, "resistivity_times_mean_free_path_1e-16_ohm_m2": 18.8, "lowest_plasma_frequency_eV": 3.23, "highest_plasma_frequency_eV": 3.83, "resistivity_times_mean_free_path_along_best_axis_1e-16_ohm_m2": 17.0, "resistivity_times_mean_free_path_along_worst_axis_1e-16_ohm_m2": 23.2}, "ground_state": {"method": "r²SCAN", "program": "dft", "energy_above_hull_meV_per_atom": 47, "magnetic_order": "none"}, "notes_on_the_results": {"notes": ["The plasma frequency is 3.83 eV along b, 3.80 at 6° from a and 3.23 at 6° from the normal to the ab plane, with a root mean square of 3.63. On their own k-mesh, these sums have 0.51 states per eV and atom at the Fermi level.", "The resistivity times λ is 17.0 × 10⁻¹⁶ Ω m² along b, 17.4 at 6° from a and 23.2 at 6° from the normal to the ab plane, with a harmonic mean of 18.8."]}, "run_times": {"this_property": ["r²SCAN single point with band energies, 8 runs (8 atoms, 240 k-points): from 8 s (bands at 113 k-points) to 25 s (bands at 1,097 k-points) on 16 vCPUs (AMD EPYC), summing to 2.2 min.", "BoltzTraP2, band interpolation and Boltzmann transport, 4 runs (8 atoms, 7 bands): from 3 s (113 irreducible k-points) to 20 s (2,194 irreducible k-points) on 4 vCPUs (AMD EPYC), summing to 32 s.", "Together these used 37 vCPU-minutes."]}}